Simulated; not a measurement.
{"film": "amorphous Ga–Zn oxide (Ga:Zn = 1:1)", "defect": "one added H", "method": "Plane-wave PAW DFT in VASP 6.6.1, with the potentials In_d, Ga_d_GW, Zn, O and H, at 450 eV, in a periodic amorphous cell of about 72 metal atoms, made self-consistent at the one k-point (¼, ¼, ¼). Each run begins with a rough one in PBEsol, which in a charged cell gives a BRMIX warning, as it starts from neutral atoms. Every run is a single point at a structure that r²SCAN relaxed in our DFT code, in a cell that a learned potential had quenched. A defect's structure is a minimum from a search about one site. It needn't be the lowest there, nor its charge the stable one. The cell has one defect for about 100 O, and a uniform background cancels any charge. Its O are matched to the perfect film's by the least movement, which also names any vacant site, and a distance from the defect is from the nearest of that site and its H. r²SCAN and LAK are meta-GGAs, and HSE06 is a screened hybrid. A shift is a core electron's binding energy, as XPS sees it, less its element's mean in the perfect cell. An initial-state shift has no hole, and is that of the depth of r²SCAN's 1s level, for the metals too. A shift with the hole comes from the cost in total energy of taking an electron from one atom's O 1s, In 3d, Ga 2p or Zn 2p shell and out of the cell, while the valence electrons relax, without spin, and the atoms and the other core electrons are held. That cost less the 1s level's depth is set against its mean over eight O, or two atoms of that metal, drawn at random from the perfect cell, and the difference is added to the initial-state shift. A defect's cell is aligned with the perfect one on the levels of the half of the atoms that lie furthest from the defect. The atoms described are any hydroxyl's O, the nearest metal to any H on metal and, where electrons are trapped, the nearby metal or pair of metals whose spheres gain most s electrons in r²SCAN. Beside an H, those must also match the metals that hold the electrons in our DFT code. If that leaves no O or no metal, the most changed one is added, which is that within 4 Å whose 1s level the defect moves most, up or down. In, Ga and Zn count as bonded to O within 2.65, 2.35 and 2.5 Å, and to H within 2.45, 2.2 and 2.25, and H to O within 1.3.", "film's_making": "The film is modelled by 8 cubic, periodic and stoichiometric cells of 162 atoms, with no surface and no hydrogen of their own. A learned potential cooled each from a melt, at 10 K/ps from 1,900 to 700 K, at no pressure. r²SCAN relaxed the cells to zero pressure, though a cube keeps a shear stress of about 1 GPa, and aged them: it put a vacancy (neutral, and +2) or a proton at each O, or a hydride beside each metal atom, relaxed, undid that and relaxed again, and kept any form that was over 0.04 eV lower with no O–O or metal–metal bond. A wider search can still find lower ones. A sputtered or ALD film isn't made so, and its structure may differ.", "known_errors": "An initial-state shift can have the wrong sign beside a defect: in our first 450 or so defects, r²SCAN's hole added 0.4 to 1.0 eV at a hydroxyl, and took 0.3 to 1.0 eV from a metal with trapped electrons, 0.2 ± 0.1 from a hydride's metal and 0.1 ± 0.2 from an O beside a vacancy. Beside a charged defect that was alone, with no free carriers, the shifts would be roughly 0.2 eV higher for each positive charge and lower for each negative one, which can be 100% of them, and that isn't added. The few drawn atoms leave the zero of the shifts with a hole unsure by about 0.04 eV, or 8% of a shift of 0.5 eV. In five defects' cells, a cutoff of 600 eV or four k-points moved r²SCAN's shifts by at most 0.01 eV, or 2% of their mean size. Between gases, such shifts were within about 5% of those of PySCF with all electrons, though each metal had only two or three gases. No larger cell was tried, and no second code has repeated a film.", "lab_check": "Against hydroxyls' measured O 1s shifts in eight crystalline hydroxides and oxyhydroxides, r²SCAN's were 14% (0.16 eV) off on average, mostly too small, which passes our bar of 25%. LAK's and HSE06's were 12% off. In amorphous InGaZnO₄, ZnGa₂O₄ and ZnAl₂O₄, seven separations of O 1s from a metal's line, less the same in that metal's own oxide, were 92% (0.23 eV) off in r²SCAN, which misses that bar, though the sources themselves scatter by 0.1 to 0.3 eV. The shifts of metal–metal bonds in GaSe and InSe had the right sign and were 33% too small, but are too few for a test. No shift at a vacancy or a hydride was checked.", "series": "XPS shifts: added H atoms in amorphous Ga–Zn oxide (Ga:Zn = 1:1)", "cell": {"name": "cell 6, site 107", "atoms_with_no_defect": "Ga36 Zn36 O90", "side_Å": 12.66, "film's_density_g/cm³": 5.17}, "charge": "−1", "hydrogen_is": "H on metal", "atoms_within_4_Å_of_the_defect_or_described_below,_by_their_numbers_in_this_cell,_xyz_in_Å": "H 162: 0.00 0.00 0.00; Zn 40: -1.39 -0.47 -0.78; Ga 12: 1.36 -0.53 -0.98; O 146: 0.28 -2.06 -1.21; O 136: 1.62 1.32 -1.21; O 154: -2.05 1.15 0.60; O 90: 0.77 1.15 2.10; O 96: 2.29 -0.94 0.64; O 75: -0.01 -1.60 2.05; Zn 71: 1.37 2.20 0.52; O 158: -1.19 0.79 -2.28; Ga 26: -1.11 1.19 2.20; Zn 39: -1.13 2.36 -0.83; Ga 14: 1.49 -0.65 2.31; Zn 49: 0.30 -2.84 0.53; O 141: -2.83 -1.74 -0.95; O 151: -0.09 3.60 0.50; O 115: 2.57 -0.94 -2.53; Ga 13: 1.36 2.38 -2.70", "about_this_form": ["This form came from a search for H on metal, which usually isn't the lowest at this charge: in r²SCAN a hydroxyl beside a metal–metal bond is often lower."], "atoms": [{"line": "O 1s of atom 146", "is": "the most changed O within 4 Å", "neighbours_(and_how_many_O_each_metal_has)": "Ga at 1.88 Å (4 O), Zn at 1.91 Å (4 O), Zn at 1.94 Å (4 O), Zn at 2.35 Å (4 O)", "from_the_defect_Å": 2.41, "in_the_perfect_film": "Ga at 1.86 Å (4 O), Zn at 1.96 Å (4 O), Zn at 2.07 Å (4 O), Zn at 2.08 Å (4 O)", "moved_from_there_Å": 0.39, "initial-state_shift_in_r²SCAN_eV": -0.32, "of_which_the_change_from_the_perfect_film_eV": -0.98, "shift_with_the_hole_eV": {"r²SCAN": -0.52, "LAK": -0.55, "HSE06": -0.56}}, {"line": "Zn 2p of atom 40", "is": "the nearest metal to an H on metal", "neighbours": "O at 1.93, 1.97, 2.23 and 2.35 Å; H at 1.66 Å; nearest metal Ga at 2.76 Å", "from_the_defect_Å": 1.66, "in_the_perfect_film": "O at 1.92, 1.93, 2.07 and 2.07 Å; nearest metal Zn at 2.87 Å", "moved_from_there_Å": 0.18, "initial-state_shift_in_r²SCAN_eV": 0.24, "of_which_the_change_from_the_perfect_film_eV": 0.07, "shift_with_the_hole_eV": {"r²SCAN": -0.11, "LAK": -0.12, "HSE06": -0.16}}], "other_atoms_within_4_Å": {"columns": "the atom (and its neighbours), its distance from the defect in Å, its initial-state shift in r²SCAN, and the change in that from the perfect film, in eV", "rows": ["Ga 12 (4 O and 1 H, was 4 O) 1.76 0.21 -0.48", "O 136 (Ga2Zn) 2.41 -0.04 -0.58", "O 154 (GaZn3) 2.42 0.22 -0.39", "O 90 (Ga2Zn2) 2.51 0.75 -0.04", "O 96 (Ga3) 2.56 0.26 -0.31", "O 75 (GaZn2) 2.60 -0.68 -0.33", "Zn 71 (4 O) 2.65 0.27 0.04", "O 158 (Zn4) 2.69 -0.63 -0.06", "Ga 26 (4 O) 2.74 0.59 -0.04", "Zn 39 (5 O) 2.75 0.13 0.03", "Ga 14 (4 O) 2.82 -0.11 -0.17", "Zn 49 (4 O) 2.90 -0.24 -0.30", "O 141 (GaZn3) 3.46 0.27 0.11", "O 151 (GaZn3) 3.63 0.23 0.02", "O 115 (Ga2Zn2) 3.73 0.68 -0.37", "Ga 13 (4 O) 3.85 0.02 -0.19"]}, "initial-state_shifts_in_r²SCAN_of_the_cell's_90_O": {"mean_change_from_the_perfect_film_of_the_10_within_4_Å_eV": -0.29, "greatest_eV": {"here": 0.75, "at_the_same_sites_in_the_perfect_film": 1.06}, "number_over_+0.8_eV": {"here": 0, "at_the_same_sites_in_the_perfect_film": 1}}, "rough_addition_to_the_shifts_beside_the_defect_if_it_were_alone,_with_no_background_or_free_carriers,_as_a_point_charge_in_the_film's_calculated_static_permittivity_eV": -0.24, "mean_seconds_for_one_hole_on_16_vCPUs,_with_the_last_two_starting_from_r²SCAN's_orbitals": {"the start in PBEsol": 412, "r²SCAN": 558, "LAK": 437, "HSE06": 3966}, "run_times": ["r²SCAN ground state, with core levels and field gradients, in VASP, 2 runs (162 to 163 atoms): 471 to 529 s each on 16 vCPUs (AMD EPYC).", "single points with a core hole in r²SCAN, then LAK, then HSE06, in VASP, 2 runs (163 atoms): 4,728 to 6,020 s each on 16 vCPUs (AMD EPYC).", "LAK ground state, with core levels and field gradients, in VASP (163 atoms): 726 s on 16 vCPUs (AMD EPYC).", "HSE06 ground state, with core levels and field gradients, in VASP (163 atoms): 3,078 s on 16 vCPUs (AMD EPYC)."]}